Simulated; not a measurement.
{"formula": "SmPdAs", "space_group": "P6_3mc", "property": "band gap", "method": {"name": "HSE06, without phonons or spin–orbit coupling", "program": "our DFT code", "known_error": "In our tests HSE06 closed several narrow gaps, of up to 0.3 eV, and an optical one of 0.75 eV. A zero can also be false where the real crystal has a lower symmetry."}, "notes": ["The remaining notes are on the crystal's structure and ground state.", "Sm is calculated as trivalent, with its 4f electrons held in the core, so their moment and levels are left out. Its PAW file is pslibrary's, regenerated with an added f projector that was set by agreement with VASP."], "values": {"band_gap_eV": 0.0}, "structure": {"cell": {"a": 4.331, "c": 7.679}, "sites": [["Sm", "2a", 0, 0, 0], ["Pd", "2b", "1/3", "2/3", 0.2371], ["As", "2b", "1/3", "2/3", 0.7628]], "relaxed_in": "r²SCAN", "starting_structure": "a calculated one from the Materials Project"}, "ground_state": {"method": "r²SCAN", "program": "our DFT code", "energy_above_hull_meV_per_atom": 0, "band_gap_eV": 0.0, "magnetic_order_without_4f_moments": "none"}, "run_times": {"this_property": ["Our DFT code, HSE06 single point with band energies (6 atoms, 196 k-points, bands at 5 k-points): 96 s on 16 vCPUs (AMD EPYC)."]}}